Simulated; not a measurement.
{"formula": "Ag3Fe(AsO4)2", "space_group": "C2/m", "property": "altermagnetism and spin splitting", "method": {"name": "r²SCAN+U (U = 2.5 eV on Fe)", "program": "dft", "known_error": "Its classing of a given order agreed with a second analysis for all 137 antiferromagnets in our tests, so it is as sure as the calculated order and structure."}, "notes": ["These values belong to the calculated collinear order, which may well not be the real one, and another order would have others.", "In the calculated order, spins are opposed in half of the Fe–Fe pairs at 5.22 Å and in all at 5.58 Å. The real crystal's pattern can be another.", "The remaining notes are on the crystal's structure and ground state.", "In our tests on oxides, the gap in r²SCAN with a U missed measured ones by 0.5 eV on average, and was about as often too wide as too narrow.", "r²SCAN+U can choose the wrong magnetic order, or give one to a crystal that really has none."], "structure": {"cell": {"a": 8.837, "b": 5.576, "c": 7.3, "beta": 93.97}, "sites": [["Ag", "2a", 0, 0, 0], ["Ag", "4i", 0.3271, 0, 0.8154], ["Fe", "2c", 0, 0, 0.5], ["As", "4i", 0.3421, 0, 0.3039], ["O", "4i", 0.227, 0, 0.478], ["O", "4i", 0.2414, 0, 0.0998], ["O", "8j", 0.0386, 0.2581, 0.6934]], "relaxed_in": "r²SCAN+U (U = 2.5 eV on Fe)", "starting_structure": "a calculated one, made by putting other elements into a structure from the Materials Project or the Crystallography Open Database and relaxing it with the learned potential PET-OMat"}, "values": {"is_altermagnet": false, "largest_spin_moment_within_a_sphere_μB": 4.05}, "ground_state": {"method": "r²SCAN+U", "program": "dft", "energy_above_hull_meV_per_atom": 6, "magnetic_order": "antiferromagnetic"}, "notes_on_the_results": {"notes": ["It isn't an altermagnet, since a translation takes one spin's atoms to the other's, which makes the two spins' bands the same at every k-point. None of the orders that were searched is one."]}}